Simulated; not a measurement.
{"title": "HCl breaking the last Ge–Ge back bond of (*Ge)Ge(OH)₃, on Ge(111), with one H on each top Ge atom", "sort": "cleavage of the last back bond", "process": "chemical etching, by neutral molecules or atoms in a vacuum, with no ions, light or solvent", "equation": "(*Ge)Ge(OH)₃ + HCl(g) → *GeH + GeCl(OH)₃(g)", "notation": "A star marks an atom that is bound to the rest of the solid, a dot a dangling bond, and (g) one molecule or atom in the gas.", "surface": "Ge(111), with one H on each top Ge atom. In place of one H, a further Ge atom with OH, OH and OH was bound to the surface.", "molecules": ["HCl, hydrogen chloride"], "series": [{"series": "A molecule breaks one of a surface atom's bonds (the proton's relay: none; the surface: Ge(111), with one H on each top Ge atom; the site: 1; the bond: to *Ge (a back bond); the atom's end groups: (OH)₃; the atom's bonds to the solid: 1; the added atom: Ge)", "what_changes": "the etchant", "here": "HCl"}, {"series": "A molecule breaks one of a surface atom's bonds (the etchant: HCl; the proton's relay: none; the surface: Ge(111), with one H on each top Ge atom; the site: 1; the bond: to *Ge (a back bond); the atom's bonds to the solid: 1; the added atom: Ge)", "what_changes": "the atom's end groups", "here": "(OH)₃"}], "method": {"slab": "The slab was cut from the bulk crystal, with 3 bilayers and an H-capped back. The lowest bilayer and its H are held. For this record DFT relaxed all but the 27 held atoms of the slab's 78 (Ge₅₅H₂₀O₃), in a periodic cell of 12.00 by 12.00 Å at 120° (1.25 nm²) that is 27.5 Å high. The cell's sides and the held atoms' places were set beforehand, with our DFT code, another plane-wave PAW code.", "dft": "Plane-wave PAW DFT in VASP 6.6.1, with a cutoff of 500 eV, a 2×2 mesh of k-points shifted from Γ by 0.5 and 0.5 of a step, Gaussian smearing of 0.01 eV and a dipole correction. Each gas is one molecule in a box, at the same cutoff. The PAW datasets are VASP's Cl_h, Ge_GW, Ge_d, H_GW and O_GW_new, whose projectors are applied in real space on slabs. Of an element's two, the one with the d shell as valence is for its atoms in the bonds that the search named, those that leave, those bound to N, O or F before the step, and a gas's. Structures were converged on r²SCAN+rVV10's own forces, to 0.045 eV/Å unless a doubt says otherwise, by our optimiser, in which a learned potential only chooses the next point. Each energy is then a single point from a fresh start, with its total moment held at a whole number. Where a closed shell on a slab had orbitals that polarise easily, or a narrow gap, a start with opposed moments was tried too, and a triplet if that won, if the gap was narrow or, in r²SCAN+rVV10, if one atom had filled and empty levels close together. A molecule with a small gap was tried at other total moments. Other methods began from r²SCAN+rVV10's moments, and on a slab kept an open shell's total. The lowest state is given, and that search can miss a lower one. The values in HSE06-D3(BJ), rev-vdW-DF2 and RPBE are such single points on r²SCAN+rVV10's structures, and not those methods' own minima or saddles. RPBE has no dispersion term, so can put a state that dispersion binds, as it does a large adsorbed molecule, far too high. Short launches in RPBE start each run, seed its spins, and print the charges of r²SCAN+rVV10's orbitals, which they then hold still. Their energies and forces, of which VASP can warn, aren't used. HSE06's exact exchange is on VASP's coarser grid (PRECFOCK = Fast), which by an estimate puts about 1% of such cases off by 0.02 to 0.05 eV, or over 10% of a small value.", "search": "Paths were searched with the potential PET-MAD (PET-MAD-S 1.6, learned from r²SCAN without spin), with D3(BJ) added. From 1 choice of reacting atoms it relaxed 127 poses with the bonds half made, tried to climb from 17 of them to saddles, and drove the bonds from 10 other starts, and found 17 paths, repeats included. 3 of the lowest paths were then tried in DFT. The record gives one that runs downhill from the gas if there is one, and otherwise the lowest, preferring those without side reactions. Each saddle has a negative curvature in DFT, and was followed down on both sides. A lower path, or another reaction altogether, may exist. Any barrier between the gas and the path's start wasn't searched for in DFT. Beside those counts, a second search from 35 new starts, with another learned potential, offered DFT one further path. The path that is given came from it. The lowest product was also sought by a second search, from new starts.", "clusters": "A value “on a cluster” is the slab's in HSE06-D3(BJ), plus the named method's less HSE06-D3(BJ)'s on H13ClGe5O3, which is cut from each structure around the reacting atoms, with H on its 9 cut bonds. A gas is its own cluster. Those runs are PySCF's, all-electron and scalar-relativistic (X2C), with density fitting and no counterpoise correction. The functionals are in x2c-TZVPPall with added diffuse functions, and the VV10 and rVV10 terms are evaluated on densities that were converged without them. Whatever the cluster leaves out, such as most of a molecule's binding by dispersion, stays the hybrid's. As a test of the cut, the change from r²SCAN+rVV10 to HSE06-D3(BJ) in the barrier differs by 0.00 eV between cluster and slab, or 0% of that value. In six steps of deposition, ωB97M-V's values on a cluster lay a mean 0.07 eV (6%) from its values on the whole slab in our DFT code, mostly binding more, and 0.19 eV (25%) for one adsorption.", "zero_point_terms": "They are harmonic, from the vibrations of 13 atoms at and around the reacting bonds, with all the others held. DFT's are from central differences of 0.03 Å, which soften the turning of an X–H, so that a free H₂'s or HF's reads up to about 200i cm⁻¹. "}, "known_errors": ["Where 17 saddles from the same search were set against experiments, mostly for small molecules on silicon and metals, r²SCAN+rVV10's energy from the gas was off by 0.38 eV on average (70% of their mean size), and too low in 16. Against seven measured activation energies of eliminations from silanes, halodisilanes and germanes in the gas, r²SCAN+rVV10 with zero-point terms was off by 0.18 eV on average (8%), and missed our mark on the changes between like reactions (0.28 eV off, or about 100% of their mean size). On those molecules ωB97M-V (7%) and CCSD(T) (5%) met our marks. The highest step of one atom's removal didn't predict the measured activation energies of eight whole etches of Si and SiO₂, and missed our mark. Three of those, all by halogens or their atoms, had a stage for which no path to a stable product was found, and the other five were off by 0.8 eV on average (about 80%). These checks, and any counts of repeated searches, are from calculations in our DFT code, another code. The quickest 26 of 28 steps that were searched afresh in both codes had the same sort of outcome, though in one a search found only a part of the path. Their r²SCAN+rVV10 barriers and other energies differed by a mean 0.018 eV (under 2%), and by at most 0.05 eV but for two reaction energies (0.13 and 0.28 eV), whose searches probably found different products. The other 2 weren't compared.", "In a random 44 steps with a whole barrier, a harder search from another seed moved that by a mean 0.04 eV (3%), and lowered no highest saddle by over 0.05 eV, but in two it found only a barrier 0.3 or 0.5 eV (5 or 48%) higher. Of eight with a partial or stray path, it lowered one by 1.05 eV (75% of those barriers' mean). Of 11 with no barrier, it gave a saddle in one. ", "Energies are electronic ones, extrapolated to no smearing, with no zero-point, thermal or entropy terms and no spin–orbit coupling. They hold for this slab and coverage, and the slab's size wasn't varied for this case."], "reacting_bonds": {"mechanism_searched": "The reacting Ge atom gains Cl, and the Ge atom from which it parts gains H.", "site_and_mechanism": "directly", "bonds_to_form": ["Ge72–Cl79", "Ge46–H80"], "bonds_to_break": ["Cl79–H80", "Ge72–Ge46"]}, "outcome": "One saddle was found on the path.", "values": [{"quantity": "barrier", "definition": "The energy of the saddle less that of the path's start.", "eV": {"r²SCAN+rVV10": 1.51, "HSE06-D3(BJ)": 1.64, "rev-vdW-DF2": 1.48, "RPBE": 1.74, "ωB97M-V on a cluster": 1.78}, "agreement": "The slab's 3 methods with dispersion span 0.16 eV, or 11% of r²SCAN+rVV10's value.", "zero_point_term_to_add_eV": {"r²SCAN+rVV10": -0.04}}, {"quantity": "saddle's energy from the gas", "definition": "The energy of the saddle less that of the reactants apart. It's negative where the saddle lies below the gas's level.", "eV": {"r²SCAN+rVV10": 1.05, "HSE06-D3(BJ)": 1.2, "rev-vdW-DF2": 1.04, "RPBE": 1.61, "ωB97M-V on a cluster": 1.41}, "agreement": "The slab's 3 methods with dispersion agree on the sign, and span 0.16 eV, or 15% of r²SCAN+rVV10's value. RPBE, without dispersion, has the same sign as r²SCAN+rVV10.", "zero_point_term_to_add_eV": {"r²SCAN+rVV10": 0.02}}, {"quantity": "reverse barrier", "definition": "The energy of the saddle less that of the path's end.", "eV": {"r²SCAN+rVV10": 1.33, "HSE06-D3(BJ)": 1.39, "rev-vdW-DF2": 1.18, "RPBE": 1.63, "ωB97M-V on a cluster": 1.64}, "agreement": "The slab's 3 methods with dispersion span 0.21 eV, or 16% of r²SCAN+rVV10's value.", "zero_point_term_to_add_eV": {"r²SCAN+rVV10": -0.02}}, {"quantity": "adsorption energy", "definition": "The energy of the path's start less that of the reactants apart. It's negative where the gas binds, before it reacts. Only places near the reacting sites were searched.", "eV": {"r²SCAN+rVV10": -0.46, "HSE06-D3(BJ)": -0.44, "rev-vdW-DF2": -0.44, "RPBE": -0.13, "ωB97M-V on a cluster": -0.37}, "agreement": "The slab's 3 methods with dispersion agree on the sign, and span 0.02 eV, or 4% of r²SCAN+rVV10's value. RPBE, without dispersion, has the same sign as r²SCAN+rVV10.", "zero_point_term_to_add_eV": {"r²SCAN+rVV10": 0.06}}, {"quantity": "reaction energy", "definition": "The energy of the products apart less that of the reactants apart. It's negative where the step releases energy. The surface after was relaxed from this path's end, and may not be in its lowest form.", "eV": {"r²SCAN+rVV10": 0.04, "HSE06-D3(BJ)": 0.19, "rev-vdW-DF2": 0.13, "RPBE": -0.28, "ωB97M-V on a cluster": 0.12}, "agreement": "The slab's 3 methods with dispersion agree on the sign, and span 0.15 eV. RPBE, without dispersion, has the opposite sign to r²SCAN+rVV10.", "zero_point_term_to_add_eV": {"r²SCAN+rVV10": 0.03}}, {"quantity": "reaction energy before anything leaves", "definition": "The energy of the path's end less that of the reactants apart.", "eV": {"r²SCAN+rVV10": -0.27, "HSE06-D3(BJ)": -0.19, "rev-vdW-DF2": -0.14, "RPBE": -0.02, "ωB97M-V on a cluster": -0.24}, "agreement": "The slab's 3 methods with dispersion agree on the sign, and span 0.13 eV, or 48% of r²SCAN+rVV10's value.", "zero_point_term_to_add_eV": {"r²SCAN+rVV10": 0.04}}, {"quantity": "desorption energy of what leaves", "definition": "The energy of the products apart less that of the path's end. It includes the surface's relaxation afterwards, and no barrier to it was searched for.", "eV": {"r²SCAN+rVV10": 0.31, "HSE06-D3(BJ)": 0.37, "rev-vdW-DF2": 0.27, "RPBE": -0.26, "ωB97M-V on a cluster": 0.35}, "agreement": "The slab's 3 methods with dispersion agree on the sign, and span 0.10 eV, or 32% of r²SCAN+rVV10's value. RPBE, without dispersion, has the opposite sign to r²SCAN+rVV10.", "zero_point_term_to_add_eV": {"r²SCAN+rVV10": -0.01}}], "rate_constants": {"about": "log₁₀ of rates in s⁻¹ over one saddle at one site, by harmonic transition-state theory. Each takes its method's energies, and r²SCAN+rVV10's quantum vibrations of the atoms that the zero-point terms cover, with those under 50 cm⁻¹ raised to that. The spread is that of the methods with dispersion. It isn't the whole error, since tunnelling, other paths, anharmonic motion and the other atoms' entropy are left out. None is given where a barrier is too low for the theory, or from a molecule that the method binds by under 3kT. They haven't been checked against measurements, and aren't rates of growth or etching.", "tables": [{"of": "From the gas over the saddle. It's for a free site and an ideal gas at 1 Torr, and holds while adsorbed molecules mostly desorb again. None is given where they would mostly fill the site.", "rates": [{"celsius": 25, "log10_per_second": {"r²SCAN+rVV10": -16.1, "HSE06-D3(BJ)": -18.6, "rev-vdW-DF2": -15.9, "RPBE": -25.5, "ωB97M-V on a cluster": -22.1}, "spread_in_decades": 6.2}, {"celsius": 250, "log10_per_second": {"r²SCAN+rVV10": -8.6, "HSE06-D3(BJ)": -10.0, "rev-vdW-DF2": -8.4, "RPBE": -13.9, "ωB97M-V on a cluster": -12.0}, "spread_in_decades": 3.6}, {"celsius": 600, "log10_per_second": {"r²SCAN+rVV10": -4.5, "HSE06-D3(BJ)": -5.3, "rev-vdW-DF2": -4.4, "RPBE": -7.7, "ωB97M-V on a cluster": -6.5}, "spread_in_decades": 2.1}]}, {"of": "From the path's start over the saddle. The molecule can desorb instead, so this doesn't rank gases by how readily they react.", "rates": [{"celsius": 25, "log10_per_second": {"r²SCAN+rVV10": -13.0, "HSE06-D3(BJ)": -15.2, "rev-vdW-DF2": -12.5, "RPBE": null, "ωB97M-V on a cluster": -17.5}, "spread_in_decades": 5.0}, {"celsius": 250, "log10_per_second": {"r²SCAN+rVV10": -2.4, "HSE06-D3(BJ)": -3.6, "rev-vdW-DF2": -2.1, "RPBE": null, "ωB97M-V on a cluster": -4.9}, "spread_in_decades": 2.8}, {"celsius": 600, "log10_per_second": {"r²SCAN+rVV10": 3.3, "HSE06-D3(BJ)": 2.6, "rev-vdW-DF2": 3.5, "RPBE": null, "ωB97M-V on a cluster": 1.8}, "spread_in_decades": 1.7}]}, {"of": "Backwards from the path's end over the saddle. The molecule can desorb instead, so this doesn't rank gases by how readily they react.", "rates": [{"celsius": 25, "log10_per_second": {"r²SCAN+rVV10": -10.7, "HSE06-D3(BJ)": -11.7, "rev-vdW-DF2": -8.3, "RPBE": null, "ωB97M-V on a cluster": -16.1}, "spread_in_decades": 7.8}, {"celsius": 250, "log10_per_second": {"r²SCAN+rVV10": -1.4, "HSE06-D3(BJ)": -2.0, "rev-vdW-DF2": 0.0, "RPBE": null, "ωB97M-V on a cluster": -4.4}, "spread_in_decades": 4.4}, {"celsius": 600, "log10_per_second": {"r²SCAN+rVV10": 3.6, "HSE06-D3(BJ)": 3.2, "rev-vdW-DF2": 4.4, "RPBE": null, "ωB97M-V on a cluster": 1.7}, "spread_in_decades": 2.7}]}]}, "notes": ["A separate search over sites and conformers found no product of this equation alone that lies more than 0.05 eV below this path's."], "states": {"about": "All of these are r²SCAN+rVV10's, unless a key names another method. An atom's number is its place in the cell, and a bonded neighbour is any atom within about 1.3 times the sum of the covalent radii, which at a saddle can be a mere contact. Energies count from the surface before the step, with any arriving gas far away. An imaginary wavenumber is from DFT's curvature along a direction that the optimiser's model gave, so its size is roughly a lower limit. Stiff vibrations are the harmonic ones above 1300 cm⁻¹, of the atoms around the reacting bonds alone. A slab's gap and edges are those of the whole thin slab at its k-points, surface states and underside included, so they aren't the material's own. Those points omit Γ, so they can overstate even the slab's gap, and serve only to compare states. Where a molecule has no bound empty level, its LUMO is a state of its box. The dipole is the whole cell's, and is positive where its positive end is on top. Bader's charges are left out where their basins were doubtful, and on a slab with covalent bonds between like atoms, where their signs can mislead. Hirshfeld's are on another scale, and are usually several times smaller. ", "in_order": [{"state": "the surface before the step", "is": "a minimum", "lengths_Å": {"Ge72–Ge46": 2.41}, "stiff_vibrations_per_cm": [3760, 3781, 3788], "bonded_neighbours_Å": {"Ge46": "Ge72 2.41, Ge37 2.44, Ge39 2.44, Ge40 2.44", "Ge72": "O75 1.78, O73 1.78, O77 1.78, Ge46 2.41"}, "hirshfeld_charges_e": {"Ge46": 0.0, "Ge72": 0.45}, "gap_eV": {"r²SCAN+rVV10": 1.49, "HSE06-D3(BJ)": 1.82}, "band_edges_from_the_vacuum_eV": {"r²SCAN+rVV10": {"highest_filled": -4.81, "lowest_empty": -3.32}, "HSE06-D3(BJ)": {"highest_filled": -5.0, "lowest_empty": -3.18}}, "dipole_e_Å": -0.08}, {"state": "the arriving gas", "is": "a molecule of HCl", "lengths_Å": {"Cl79–H80": 1.28}, "stiff_vibrations_per_cm": [2979], "bonded_neighbours_Å": {"Cl79": "H80 1.28", "H80": "Cl79 1.28"}, "hirshfeld_charges_e": {"Cl79": -0.11, "H80": 0.11}, "homo_lumo_gap_eV": {"r²SCAN+rVV10": 7.79, "HSE06-D3(BJ)": 8.3}}, {"state": "the path's start", "is": "a minimum", "energy_eV": -0.46, "lengths_Å": {"Ge72–Cl79": 3.8, "Ge46–H80": 4.37, "Cl79–H80": 1.35, "Ge72–Ge46": 2.41}, "stiff_vibrations_per_cm": [2021, 3674, 3759, 3767], "bonded_neighbours_Å": {"Ge46": "Ge72 2.41, Ge40 2.44, Ge39 2.44, Ge37 2.44", "Ge72": "O75 1.77, O77 1.78, O73 1.83, Ge46 2.41", "Cl79": "H80 1.35", "H80": "Cl79 1.35"}, "hirshfeld_charges_e": {"Ge46": 0.01, "Ge72": 0.46, "Cl79": -0.15, "H80": 0.06}, "gap_eV": {"r²SCAN+rVV10": 1.49, "HSE06-D3(BJ)": 1.82}, "dipole_e_Å": -0.12}, {"state": "the saddle", "is": "a saddle", "energy_eV": 1.05, "lengths_Å": {"Ge72–Cl79": 2.82, "Ge46–H80": 1.83, "Cl79–H80": 1.87, "Ge72–Ge46": 2.78}, "angles_deg": {"H80–Cl79–Ge72": 38, "Ge46–Ge72–Cl79": 81, "Cl79–H80–Ge46": 158, "Ge72–Ge46–H80": 39}, "imaginary_wavenumber_per_cm": 590, "stiff_vibrations_per_cm": [3695, 3698, 3700], "bonded_neighbours_Å": {"Ge46": "H80 1.83, Ge39 2.45, Ge37 2.45, Ge40 2.46, Ge72 2.78", "Ge72": "O75 1.75, O73 1.76, O77 1.77, H80 1.78, Ge46 2.78", "Cl79": "none", "H80": "Ge72 1.78, Ge46 1.83"}, "hirshfeld_charges_e": {"Ge46": 0.05, "Ge72": 0.52, "Cl79": -0.23, "H80": -0.02}, "gap_eV": {"r²SCAN+rVV10": 1.49, "HSE06-D3(BJ)": 1.82}, "dipole_e_Å": -0.41}, {"state": "the path's end", "is": "a minimum", "energy_eV": -0.27, "lengths_Å": {"Ge72–Cl79": 2.15, "Ge46–H80": 1.54, "Cl79–H80": 3.02, "Ge72–Ge46": 4.22}, "stiff_vibrations_per_cm": [2050, 3746, 3752, 3801], "bonded_neighbours_Å": {"Ge46": "H80 1.54, Ge40 2.43, Ge39 2.44, Ge37 2.44", "Ge72": "O73 1.75, O75 1.75, O77 1.75, Cl79 2.15", "Cl79": "Ge72 2.15", "H80": "Ge46 1.54"}, "hirshfeld_charges_e": {"Ge46": 0.05, "Ge72": 0.57, "Cl79": -0.14, "H80": -0.07}, "gap_eV": {"r²SCAN+rVV10": 1.48, "HSE06-D3(BJ)": 1.82}, "dipole_e_Å": 0.01}, {"state": "the surface after the step", "is": "a minimum", "lengths_Å": {"Ge46–H80": 1.54}, "stiff_vibrations_per_cm": [2036], "bonded_neighbours_Å": {"Ge46": "H80 1.54, Ge40 2.44, Ge39 2.44, Ge37 2.44", "H80": "Ge46 1.54"}, "hirshfeld_charges_e": {"Ge46": 0.05, "H80": -0.06}, "gap_eV": {"r²SCAN+rVV10": 1.49, "HSE06-D3(BJ)": 1.82}, "band_edges_from_the_vacuum_eV": {"r²SCAN+rVV10": {"highest_filled": -4.69, "lowest_empty": -3.2}, "HSE06-D3(BJ)": {"highest_filled": -4.87, "lowest_empty": -3.05}}, "dipole_e_Å": 0.0}, {"state": "the leaving gas", "is": "a molecule of GeH₃O₃Cl", "lengths_Å": {"Ge72–Cl79": 2.15}, "stiff_vibrations_per_cm": [3800, 3802, 3806], "bonded_neighbours_Å": {"Ge72": "O77 1.75, O75 1.75, O73 1.75, Cl79 2.15", "Cl79": "Ge72 2.15"}, "hirshfeld_charges_e": {"Ge72": 0.58, "Cl79": -0.16}, "homo_lumo_gap_eV": {"r²SCAN+rVV10": 6.47, "HSE06-D3(BJ)": 7.45}}]}, "structures": {"about": "Positions in Å of the reacting groups and the atoms that hold them, with the vacuum along +z. The minima and saddles are r²SCAN+rVV10's. The slab is periodic in its plane, so two bonded atoms may be printed a cell apart.", "the path's start": "Ge37 1.98 8.10 14.04; Ge39 4.00 4.59 14.05; Ge40 6.04 8.09 14.06; Ge46 4.01 6.93 14.75; Ge72 3.98 6.95 17.16; O73 5.55 6.24 17.78; H74 5.37 5.56 18.44; O75 3.78 8.52 17.98; H76 4.64 8.90 18.23; O77 2.71 5.92 17.86; H78 2.26 6.40 18.58; Cl79 7.04 8.56 18.73; H80 6.45 7.41 18.34", "the saddle": "Ge37 1.96 8.10 14.11; Ge39 4.01 4.57 14.10; Ge40 6.05 8.11 14.09; Ge46 4.01 6.93 14.78; Ge72 3.37 6.64 17.47; O73 4.24 5.44 18.41; H74 5.10 5.81 18.64; O75 2.73 8.14 18.13; H76 3.49 8.71 18.33; O77 1.90 5.77 17.04; H78 2.02 4.83 17.23; Cl79 5.82 8.00 17.74; H80 4.68 7.28 16.45", "the path's end": "Ge37 1.99 8.08 14.08; Ge39 4.00 4.61 14.09; Ge40 6.01 8.08 14.02; Ge46 4.02 6.94 14.82; Ge72 2.53 6.71 18.76; O73 1.52 6.51 20.18; H74 1.88 6.98 20.94; O75 2.39 8.36 18.21; H76 2.99 8.54 17.48; O77 1.93 5.65 17.50; H78 2.08 4.72 17.67; Cl79 4.56 6.21 19.24; H80 4.12 6.99 16.36"}, "run_times": ["relaxations with the learned potential PET-MAD and D3(BJ) (78 atoms): 126 s on 8 vCPUs (AMD EPYC).", "search for the step's paths with the learned potential PET-MAD and D3(BJ) (80 atoms): 1,528 s on 16 vCPUs (AMD EPYC).", "starts for a second search with the learned potential PET-MAD and D3(BJ) (80 atoms): 255 s on 8 vCPUs (Intel Xeon).", "searches for saddles and their ends with a learned potential, and not DFT (80 atoms): 104 s on one shared H100.", "single points on a second search's paths with the learned potential PET-MAD and D3(BJ) (80 atoms): 93 s on 4 vCPUs (AMD EPYC).", "search for the lowest product with the learned potential PET-MAD and D3(BJ) (80 atoms): 111 s on 16 vCPUs (Intel Xeon).", "first guesses at the step's saddles with the learned potential PET-MAD and D3(BJ) (80 atoms): 195 s on 16 vCPUs (Intel Xeon).", "relaxations with a learned potential, and not DFT (72 atoms): 22 s on one shared H100.", "checks of the proposed structures with the learned potential PET-MAD and D3(BJ) (80 atoms): 42 s on 8 vCPUs (AMD EPYC).", "single points of a molecule or a capped cluster in HSE06-D3(BJ), ωB97M-V, r²SCAN+rVV10, in a triple-zeta basis, in PySCF, 4 runs (20 to 22 atoms): 166 to 256 s each on 16 vCPUs (AMD EPYC, Intel Xeon).", "single points of a molecule or a capped cluster in HSE06-D3(BJ), ωB97M-V, r²SCAN+rVV10, in a triple-zeta basis, in PySCF, 3 runs (2 to 14 atoms): 6 to 82 s each on 8 vCPUs (AMD EPYC)."]}